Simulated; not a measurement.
{"formula": "K7LiSi8", "space_group": "Pa-3", "property": "relaxed structure and formation energy", "method": {"name": "r²SCAN", "program": "dft", "known_error": "On alloys and other crystals with few anions or none in our tests, it missed measured formation enthalpies by 0.05 eV per atom and volumes by 1.5% on average. Its competing phases and elements may have used any of our builds. Put on one zero, their energies agreed within 0.13 meV per atom in nine of ten, but about one magnetic run in fifty ended in another state."}, "notes": ["A learned potential took the relaxation's first steps, and DFT finished it. No distortion of lower symmetry was looked for, except any that an order of spins or orbitals brings, so the crystal may be unstable against one.", "The hull is built from a list of measured and predicted phases of these elements, in the same method. Most of those were relaxed by a learned potential and then loosely by DFT, which in a few left the potential's cell as it was.", "A label such as K1 counts that element's sites, in the structure's order.", "The formation energy is relative to bcc K, bcc Li and diamond Si.", "Our list of phases has no other structure of this formula, so none was compared.", "The gap in r²SCAN is typically 20 to 30% too narrow, by our tests."], "values": {"formation_energy_eV_per_atom": -0.174, "energy_above_hull_meV_per_atom": 0, "cohesive_energy_eV_per_atom": 2.98, "band_gap_eV": 2.07, "gap_is_direct": false, "least_direct_gap_eV": 2.12, "density_g_per_cm3": 1.72, "volume_Å3_per_atom": 30.47, "magnetic_order": "none", "dimensions_of_bonding": 3, "is_polar": false, "nearest_neighbours_Å": {"Si–Si": 2.39, "Li–Si": 2.7, "K–Si": 3.39}, "neighbours": {"K1": "6 Si at 3.92 Å and 6 K at 4.20 Å", "K2": "6 Si at 3.39 to 3.51 Å, 1 Li at 3.72 Å and 5 K (2 at 3.72, 2 at 4.18 and 1 at 4.20 Å)", "Li": "6 Si at 2.70 Å and 6 K at 3.72 Å", "Si1": "3 Si at 2.39 Å and 6 K (3 at 3.41 and 3 at 3.45 Å)", "Si2": "3 Si (1 at 2.39 and 2 at 2.44 Å), 1 Li at 2.70 Å and 5 K at 3.39 to 3.92 Å [2 more K at 4.46 to 4.49 Å]"}, "lowest_mixture_of_other_formulas": [{"formula": "KSi", "space_group": "P-43n", "share_of_atoms": 0.5, "formation_energy_eV_per_atom": -0.142, "structure_is_from": "the Materials Project"}, {"formula": "K3LiSi4", "space_group": "Pnma", "share_of_atoms": 0.5, "formation_energy_eV_per_atom": -0.175, "structure_is_from": "the Materials Project"}], "energy_above_that_mixture_meV_per_atom": -16}, "structure": {"cell": {"a": 12.494}, "sites": [["K", "4a", 0, 0, 0], ["K", "24d", 0.0432, 0.226, 0.3107], ["Li", "4b", 0.5, 0.5, 0.5], ["Si", "8c", 0.3043, 0.3043, 0.3043], ["Si", "24d", 0.0534, 0.6983, 0.9318]], "relaxed_in": "r²SCAN", "before_relaxation": {"source": "a calculated one from the Materials Project", "space_group": "Pa-3", "cell": {"a": 12.498}, "sites": [["K", "4a", 0, 0, 0], ["K", "24d", 0.0436, 0.2267, 0.3105], ["Li", "4b", 0.5, 0.5, 0.5], ["Si", "8c", 0.3048, 0.3048, 0.3048], ["Si", "24d", 0.053, 0.6978, 0.932]]}}, "notes_on_the_results": {"notes": ["The relaxed crystal is itself among the listed phases, one from the Materials Project, and the Materials Project or the COD lists a sample in its space group.", "No moments survive from a start with parallel spins.", "The band gap is indirect, from a point near k = (0.24, 0.04, 0.01) to a point near k = (0.33, 0.33, 0.33). At their nearest, the two edges' k-points lie 0.22 Å⁻¹ apart. The least direct gap lies at a point near k = (0.29, 0.28, 0.26). Here k is in the reciprocal axes of the conventional cell."]}, "run_times": {"relaxation_and_ground_state": ["The learned potential PET-MAD, first guess at the structure, which DFT may not use (64 atoms): 13 s on 4 vCPUs (AMD EPYC).", "r²SCAN single point, 2 runs (64 atoms): 13 s (3×3×3 k-mesh) and 15 s (2×2×2 k-mesh, spin-polarised) on 16 vCPUs.", "r²SCAN relaxation (64 atoms, 2×2×2 k-mesh, 4 steps): 21 s on 16 vCPUs (AMD EPYC).", "r²SCAN single point with band energies, 4 runs (64 atoms, 2×2×2 k-mesh): from 34 s (bands at 24 k-points) to 59 s (bands at 38 k-points) on 16 vCPUs, summing to 3.0 min.", "Together these used 62 vCPU-minutes."]}}